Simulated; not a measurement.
{"formula": "GaV2O5", "space_group": "C2/c", "property": "magnetic ordering temperature, exchange couplings and magnons", "method": {"name": "r²SCAN+U (U = 1 eV on V) fit to collinear orders' energies, with a classical Monte Carlo", "program": "The DFT code and UppASD 6.0.2", "known_error": "On oxides and fluorides with a U it was mostly too low, and came within a quarter of the measured ordering temperature for 7 of 9 in our first test but only 1 of 11 in a second, where it gave 0.1 to 2 times the measured one, and it was far too high for a ferromagnetic iodide."}, "notes": ["The couplings are from the energies of collinear orders, with the relaxed crystal held. 24 runs were made, in cells of up to 32 atoms. The k-meshes have 48 to 100 points.", "The magnons are from linear spin-wave theory without anisotropy.", "The Curie–Weiss temperature is much rougher than an ordering temperature, and can have the wrong sign where couplings compete.", "A coupling's neighbours are the number of such pairs that an atom of its first site has, on average.", "With a U the couplings and magnons may still be too strong. Classical spins order too low, which can hide that in the temperature.", "An element's sites are numbered as they come in the structure.", "The remaining notes are on the crystal's structure and ground state.", "In our tests on oxides, the gap in r²SCAN with a U missed measured ones by 0.5 eV on average, and was about as often too wide as too narrow.", "r²SCAN+U can choose the wrong magnetic order, or give one to a crystal that really has none."], "structure": {"cell": {"a": 7.597, "b": 7.853, "c": 7.428, "beta": 121.1}, "sites": [["Ga", "4e", 0, 0.3705, 0.25], ["V", "4a", 0, 0, 0], ["V", "4c", 0.25, 0.25, 0], ["O", "4e", 0, 0.8911, 0.25], ["O", "8f", 0.0363, 0.2452, 0.0691], ["O", "8f", 0.2189, 0.488, 0.8883]], "relaxed_in": "r²SCAN+U (U = 1 eV on V)", "starting_structure": "a calculated one from the Alexandria database"}, "values": {"neel_temperature_K": 83, "mean_field_temperature_K": 176, "curie_weiss_temperature_K": 54, "model_keeps_the_order": true, "magnon_bandwidth_meV": 119, "fastest_magnon_speed_km_per_s": 7.0, "slowest_magnon_speed_km_per_s": 3.5, "mean_spins_with_what_they_induce_μB": {"V1": 1.0, "V2": 2.0}, "chief_couplings": [{"pair": "V1–V2", "distance_Å": 2.73, "neighbours": 2, "spins": "parallel", "J_meV": 18.8}, {"pair": "V1–V2", "distance_Å": 3.74, "neighbours": 2, "spins": "opposed", "J_meV": -1.8}, {"pair": "V1–V2", "distance_Å": 5.32, "neighbours": 2, "spins": "opposed", "J_meV": 0.06}, {"pair": "V1–V2", "distance_Å": 5.34, "neighbours": 2, "spins": "opposed", "J_meV": 0.05}, {"pair": "V1–V2", "distance_Å": 6.03, "neighbours": 2, "spins": "parallel", "J_meV": 0.21}, {"pair": "V1–V2", "distance_Å": 6.69, "neighbours": 2, "spins": "opposed", "J_meV": 0.13}, {"pair": "V2–V2", "distance_Å": 3.69, "neighbours": 2, "spins": "opposed", "J_meV": -7.4}, {"pair": "V2–V2", "distance_Å": 5.4, "neighbours": 4, "spins": "opposed", "J_meV": -0.09}, {"pair": "V2–V2", "distance_Å": 5.46, "neighbours": 2, "spins": "parallel", "J_meV": -2.0}, {"pair": "V2–V2", "distance_Å": 6.54, "neighbours": 2, "spins": "opposed", "J_meV": 0.18}, {"pair": "V1–V1", "distance_Å": 3.71, "neighbours": 2, "spins": "opposed", "J_meV": 2.4}, {"pair": "V1–V1", "distance_Å": 5.39, "neighbours": 4, "spins": "opposed", "J_meV": 0.05}, {"pair": "V1–V1", "distance_Å": 5.46, "neighbours": 2, "spins": "parallel", "J_meV": 0.8}]}, "ground_state": {"method": "r²SCAN+U", "program": "dft", "energy_above_hull_meV_per_atom": 112, "magnetic_order": "antiferromagnetic"}, "notes_on_the_results": {"notes": ["They are fitted to E = −Σ J e·e over pairs of unit vectors, so a positive J favours parallel spins. There are 16 couplings, out to 6.7 Å, which take in those of longer bonds. Of the couplings, 3 are too small to tell from none, and taken as none. The fit has no separate term for one bond within that reach. The fit misses the energies by 0.03 meV per spin, where those energies span 43 meV per spin.", "All of one atom's couplings add up to: V1 +37.8, V2 +51.9 meV. In such a sum each counts as positive where it favours this order. In the model, parallel spins lie 8.1 meV per spin above this order, with the structure held.", "In the model this order is stable against every small turn, so no spiral, canting or other order lies lower.", "With the same couplings, quantum spins that all had one S would have mean-field and Curie–Weiss temperatures (S + 1)/S times as large as these classical ones. But the model's moments differ in size, and if the real spins do too, no such factor holds.", "The remaining notes are on the crystal's structure and ground state.", "Another structure of this formula, one from the Materials Project in space group P-1, lies 111 meV per atom below the crystal."]}, "run_times": {"this_property": ["r²SCAN+U single point, 24 runs (spin-polarised): from 10 s (16 atoms, 100 k-points) to 86 s (32 atoms, 60 k-points) on 16 vCPUs (AMD EPYC), summing to 14 min.", "UppASD, classical Heisenberg Monte Carlo temperature scan with the model's ground state and spin waves (4 spins and 42 couplings per cell, supercells of some thousands of spins): 17 s on 16 vCPUs (Intel Xeon).", "Together these used 3.9 vCPU-hours."]}}